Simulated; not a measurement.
{"film": "amorphous MgSiO₃", "guest": "Ir", "charge": "0", "method": "Plane-wave PAW DFT in our DFT code, at Γ, in fixed periodic cells with one added atom of the guest. Many starts were proposed by a learned potential, and r²SCAN found every structure here, with a cutoff of 330 eV, coarse grids and a held total spin. Energies are single points at those structures, with a free spin and the program's search for lower electronic states, in r²SCAN, r²SCAN+rVV10 and PBEsol at 570 eV, and in HSE06 and DD-PBE0 at 510 eV. (The cutoffs are smooth, and the program's warnings quote their upper ends, 10% higher.) Another method may prefer another site, spin or path than r²SCAN's. DD-PBE0 is PBE0 with 1/ε∞ of exact exchange, here 0.4. A full shell with a wide gap was tested for a magnetic state only in r²SCAN. There is no spin–orbit coupling, and no thermal or zero-point term. A cell's highest filled and lowest empty Kohn–Sham levels are given where they lie at the guest, shifted for its images, which can put them outside the gap.", "cells": "The film is modelled by 5 periodic cells, with no surface, which were chosen from 8 for a low energy and a wide gap. They were quenched from the melt, with springs to keep hot anions from pairing: 5 by the learned potential NEP89, under 1 GPa, at a median of about 9 K/ps. The learned potential PET-MAD-S 1.6 then annealed each briefly and kept whichever of 210 or more local disturbances lowered it, and r²SCAN+rVV10 relaxed it to zero stress. This record uses 2 of them.", "check_against_measurements": "This film and charge haven't been checked. In the method's main check, which it missed, singly charged ions' barriers in SiO₂ and As₂Se₃ were about a quarter too low. Six looser comparisons were from 56% too low to 31% too high, and four disputed or doubtful measurements were missed by factors of 2 to 9.", "known_errors": "Cells' barriers scatter by a median 21% of their mean. A missed chain leaves a barrier too high, and a missed site too low. Searched twice as hard from another seed, 11 barriers under 2.8 eV moved by a mean of 7% (37% at worst). Higher ones are usually too high: 11 moved by a mean of 12% (39% at worst), mostly downwards. The RPA, at r²SCAN's structures, differed from 113 full shells' barriers by a mean of 4%, and VASP's r²SCAN from 14 barriers by 1%. In cells four times as large, 9 barriers at charge +1 moved by a mean of 1.4%, and 3 other saddles weren't found again. Real films have rarer and deeper traps, and other defects, than a few small cells do.", "film_alone": {"atoms_in_a_cell": {"Mg": 22, "O": 66, "Si": 22}, "density_g_per_cm3": 2.81, "r²SCAN_permittivity_at_Γ_as_a_median_of_three_cells": {"static": 7.14, "optical": 2.53}, "gap_at_Γ_eV": {"r²SCAN": 4.49, "r²SCAN+rVV10": 4.39, "PBEsol": 3.8, "HSE06": 5.57, "DD-PBE0": 7.84}}, "definitions": "A cell's barrier is the highest top on the lowest chain of hops found that takes the guest from its lowest site to a site at least 10 Å away, and counts from the lowest site. The search, in r²SCAN, pulled the guest from the low sites in many directions, ran elastic bands between some of them, converged the saddles that mattered, and relaxed to both sides of each. The other methods were run only at the first site and r²SCAN's one or two highest tops, so they can miss their own highest. It's that atom's own barrier, with no field and no other defect. The charge is the whole cell's, and the barrier has no correction for its images. The film's strain energy is that of its atoms as they stand, with the guest taken away, over the untouched film. Its lasting change compares the last site with the first, each emptied and relaxed. Two of the film's atoms count as bonded up to 0.33 Å over their covalent radii's sum, unless both are Si, Ge, B or P and they share two or more N, O or C neighbours. A bond is listed as broken or made only if their distance also changes by over 0.5 Å, and a metal's contacts with metals, Si or Ge aren't listed.", "this_charge's_mean_energy_over_the_stablest_at_mid-gap_eV": {"r²SCAN": 0.0, "HSE06": 0.41}, "mean_barrier_eV": {"r²SCAN": 2.36, "r²SCAN+rVV10": 2.35, "PBEsol": 2.23, "HSE06": 2.39, "DD-PBE0": 2.57}, "methods_spread_percent_of_r²SCAN's": 14, "methods_agree_on_the_cells'_order": true, "rates": {"about": "log₁₀ of the rate a second of such a move, from each method's mean barrier, with an assumed prefactor of 10¹³ a second, no field, and the film and the charge unchanged. An error of 0.2 eV is 1.5 powers of ten at 400 °C.", "100 °C": {"r²SCAN": -18.9, "r²SCAN+rVV10": -18.7, "PBEsol": -17.1, "HSE06": -19.3, "DD-PBE0": -21.7, "r²SCAN's_slowest_and_fastest_cells": [-25.2, -12.5]}, "400 °C": {"r²SCAN": -4.7, "r²SCAN+rVV10": -4.6, "PBEsol": -3.7, "HSE06": -4.9, "DD-PBE0": -6.2, "r²SCAN's_slowest_and_fastest_cells": [-8.2, -1.1]}}, "by_cell": {"cell 1": {"search": "4 paths that a learned potential proposed, 542 pulls and 19 bands met 163 sites and 48 converged saddles, in 17,211 force calls, of which the last 4,883 gained little or nothing.", "barrier_eV": {"r²SCAN": 2.83, "r²SCAN+rVV10": 2.82, "PBEsol": 2.59, "HSE06": 2.84, "DD-PBE0": 3.05}, "r²SCAN": {"lowest_site": {"film's_bonds_changed": {"broken": {"Mg–O": 5}, "made": {"Mg–O": 3}}, "neighbours_Å": "O 1.97, O 2.07, Mg 2.61, Mg 2.64, Mg 3.34", "guest's_Bader_charge_e": -0.29, "cell's_moment_μB": 1.0, "guest's_Hirshfeld_moment_μB": 0.83, "highest_filled_level": {"over_the_film's_valence_edge_eV": 2.09, "share_on_the_guest": 0.77}, "lowest_empty_level": {"over_the_film's_valence_edge_eV": 3.23, "share_on_the_guest": 0.76}, "film's_strain_energy_eV": 1.49, "atoms_within_3.6_Å_of_the_guest_xyz": "O -1.63 -0.49 -0.99; O 1.75 0.55 0.96; Mg -1.14 2.28 0.57; Mg 0.01 -1.53 2.15; Si -2.52 0.74 -1.70; Mg 3.10 -0.40 -0.20; Si 1.73 2.05 1.71; O 2.37 -0.58 -2.07; O 0.23 2.60 1.92; O -2.33 2.15 -0.96; Mg 0.62 -0.67 -3.22; O 0.42 1.30 -3.29"}, "highest_top": {"distance_from_the_lowest_site_Å": 3.5, "film's_bonds_changed_since_then": {"broken": {"Mg–O": 5}, "made": {"Mg–O": 5}}, "neighbours_Å": "O 2.00, O 2.18, Si 2.33, Mg 2.55", "guest's_Bader_charge_e": -0.25, "cell's_moment_μB": 1.0, "guest's_Hirshfeld_moment_μB": 0.84, "highest_filled_level": {"over_the_film's_valence_edge_eV": 2.0, "share_on_the_guest": 0.83}, "lowest_empty_level": {"over_the_film's_valence_edge_eV": 3.36, "share_on_the_guest": 0.76}, "film's_strain_energy_eV": 1.73, "atoms_within_3.6_Å_of_the_guest_xyz": "O -0.75 -0.58 1.76; O 1.34 -0.50 -1.64; Si 0.86 -1.27 1.75; Mg -2.46 -0.27 0.60; O 2.37 -0.55 1.13; Si 2.57 -0.80 -0.50; O 1.89 2.38 0.48; O 0.95 -2.82 1.27; Si 0.64 -0.96 -3.06; O -0.56 2.43 -2.16; O -0.58 -1.93 -2.87"}, "hops": [{"top_eV": 2.63, "top_is": "the highest point of a pull or a band, as no saddle converged", "neighbours_at_the_top_Å": "O 2.17, O 2.28, O 2.30, Si 2.57, Si 2.59, Mg 2.76", "next_site_eV": 2.12, "neighbours_there_Å": "O 2.12, O 2.15, O 2.52, Mg 2.60, Mg 2.72", "guest_moves_Å": 2.3, "film's_largest_move_Å": 1.3, "lesser_sites_passed": 5}, {"top_eV": 2.83, "neighbours_at_the_top_Å": "O 2.00, O 2.18, Si 2.33, Mg 2.55", "next_site_eV": 1.23, "neighbours_there_Å": "O 2.03, O 2.06, Si 2.30", "guest_moves_Å": 3.0, "film's_largest_move_Å": 0.8, "lesser_sites_passed": 1}, {"top_eV": 2.06, "neighbours_at_the_top_Å": "O 2.11, O 2.42, O 2.54, Mg 2.77, Mg 3.38", "next_site_eV": 1.48, "neighbours_there_Å": "O 2.01, O 2.08, Mg 2.86", "guest_moves_Å": 1.4, "film's_largest_move_Å": 0.8}, {"top_eV": 2.82, "neighbours_at_the_top_Å": "O 1.99, O 2.10, Si 2.19, O 2.49, O 2.61, Mg 2.78", "next_site_eV": 2.07, "neighbours_there_Å": "O 2.02, O 2.08, Si 2.48, Mg 2.66, Mg 2.89", "guest_moves_Å": 3.1, "film's_largest_move_Å": 0.6, "lesser_sites_passed": 1}, {"top_eV": 2.52, "neighbours_at_the_top_Å": "O 2.07, O 2.21, O 2.35, Si 2.50, Mg 2.81", "next_site_eV": 0.64, "neighbours_there_Å": "O 2.00, O 2.12, Mg 2.73, Mg 2.84", "guest_moves_Å": 1.5, "film's_largest_move_Å": 1.5, "lesser_sites_passed": 3}, {"top_eV": 1.35, "neighbours_at_the_top_Å": "O 1.93, Mg 2.61, Mg 2.90", "next_site_eV": 0.2, "neighbours_there_Å": "O 2.01, O 2.06, Mg 2.57, Mg 2.90", "guest_moves_Å": 1.7, "film's_largest_move_Å": 0.6}], "film's_bonds_changed_at_the_end": {"broken": {"Mg–O": 3}, "made": {"Mg–O": 4}}, "lasting_change_in_the_film_eV": -0.24}}, "cell 2": {"search": "9 paths that a learned potential proposed, 426 pulls (37 of them drawing together atoms of the film that had lost a bond) and 11 bands met 223 sites and 87 converged saddles, in 16,922 force calls, of which the last 3,821 gained little or nothing.", "barrier_eV": {"r²SCAN": 1.89, "r²SCAN+rVV10": 1.88, "PBEsol": 1.88, "HSE06": 1.94, "DD-PBE0": 2.09}, "r²SCAN": {"lowest_site": {"film's_bonds_changed": {"broken": {"Mg–O": 7, "Si–O": 2}, "made": {"Mg–O": 7, "Si–O": 1}}, "neighbours_Å": "O 1.92, O 2.00, Si 2.27, O 2.63", "guest's_Bader_charge_e": -0.29, "cell's_moment_μB": 1.0, "guest's_Hirshfeld_moment_μB": 0.77, "highest_filled_level": {"over_the_film's_valence_edge_eV": 1.89, "share_on_the_guest": 0.66}, "lowest_empty_level": {"over_the_film's_valence_edge_eV": 3.42, "share_on_the_guest": 0.7}, "film's_strain_energy_eV": 4.99, "atoms_within_3.6_Å_of_the_guest_xyz": "O -0.23 0.18 1.89; O 0.14 -0.47 -1.93; Si -0.78 1.87 -1.01; O 0.61 -2.29 1.14; Mg -2.18 -0.30 1.48; Si 1.36 -1.52 -2.08; Mg 1.07 -1.09 2.60; Mg -0.73 2.07 2.12; O -2.08 1.35 -1.88; O 2.76 -0.86 -1.48; O 0.25 2.73 -1.85; O -1.34 3.07 0.19; O 1.07 -2.95 -1.30; Mg -1.30 -0.02 -3.24; O 1.01 3.07 1.32"}, "highest_top": {"distance_from_the_lowest_site_Å": 9.6, "film's_bonds_changed_since_then": {"broken": {"Mg–O": 6, "Si–O": 1}, "made": {"Mg–O": 6, "Si–O": 2}}, "neighbours_Å": "O 2.06, O 2.07, O 2.56, Si 2.63, O 2.65, Mg 2.69, Mg 3.19", "guest's_Bader_charge_e": -0.21, "cell's_moment_μB": 1.0, "guest's_Hirshfeld_moment_μB": 0.82, "highest_filled_level": {"over_the_film's_valence_edge_eV": 1.37, "share_on_the_guest": 0.62}, "lowest_empty_level": {"over_the_film's_valence_edge_eV": 2.7, "share_on_the_guest": 0.72}, "film's_strain_energy_eV": 2.48, "atoms_within_3.6_Å_of_the_guest_xyz": "O -0.35 1.85 0.83; O 1.33 -1.58 -0.15; O -1.34 1.55 -1.55; Si 2.20 -0.60 -1.24; Si -1.99 -0.27 -1.69; O 2.42 0.88 -0.64; Mg -0.59 -2.61 -0.22; Si -1.69 2.12 0.00; Mg 1.67 1.83 1.13; O -2.35 -1.70 -0.86; O 0.28 -0.71 2.95; Mg -3.02 -0.63 0.81; O 1.43 -0.81 -2.77; O -3.01 1.36 0.48; O -1.19 -0.68 -3.07; Si -0.84 -1.92 2.79; Mg 1.99 -2.35 1.64; O 0.06 -2.97 1.91; Si 0.08 -1.71 -3.15"}, "hops": [{"top_eV": 1.82, "neighbours_at_the_top_Å": "O 2.01, O 2.20, Si 2.34, Si 2.46, O 2.49, Mg 2.73", "next_site_eV": 0.66, "neighbours_there_Å": "O 2.01, O 2.02, Si 2.24, O 2.56", "guest_moves_Å": 2.3, "film's_largest_move_Å": 1.5, "lesser_sites_passed": 4}, {"top_eV": 1.78, "neighbours_at_the_top_Å": "O 1.92, O 2.27, Si 2.28, Si 2.52, O 2.57", "next_site_eV": 0.55, "neighbours_there_Å": "O 2.00, O 2.06, Si 2.32", "guest_moves_Å": 1.9, "film's_largest_move_Å": 0.8, "lesser_sites_passed": 4}, {"top_eV": 1.53, "neighbours_at_the_top_Å": "O 2.02, O 2.44, Si 2.49, O 2.58", "next_site_eV": 0.35, "neighbours_there_Å": "O 2.01, O 2.06, Si 2.21", "guest_moves_Å": 1.4, "film's_largest_move_Å": 1.3, "lesser_sites_passed": 2}, {"top_eV": 1.21, "neighbours_at_the_top_Å": "O 1.97, Si 2.43, O 2.60", "next_site_eV": 0.28, "neighbours_there_Å": "O 2.00, O 2.06, Mg 3.37", "guest_moves_Å": 2.2, "film's_largest_move_Å": 1.3}, {"top_eV": 1.89, "neighbours_at_the_top_Å": "O 2.02, O 2.13, Si 2.35, O 2.51, Mg 2.70", "next_site_eV": 0.66, "neighbours_there_Å": "O 2.12, O 2.13, Si 2.26, O 2.30, O 2.43", "guest_moves_Å": 4.7, "film's_largest_move_Å": 0.8, "lesser_sites_passed": 4}, {"top_eV": 1.89, "neighbours_at_the_top_Å": "O 2.06, O 2.07, O 2.56, Si 2.63, O 2.65, Mg 2.69, Mg 3.19", "next_site_eV": 0.82, "neighbours_there_Å": "O 2.05, O 2.24, O 2.30, Si 2.31, Si 2.55, O 2.59", "guest_moves_Å": 2.7, "film's_largest_move_Å": 0.9, "lesser_sites_passed": 3}], "film's_bonds_changed_at_the_end": {"broken": {"Mg–O": 4, "Si–O": 2}, "made": {"Mg–O": 6, "Si–O": 2}}, "lasting_change_in_the_film_eV": 0.05}}}, "run_times": ["further relaxations at one charge, in r²SCAN at the searches' cutoff, in our DFT code, 2 runs (111 atoms): 141 to 145 s each on one H100.", "a stretch of the search for hops, in r²SCAN at the searches' cutoff, in our DFT code, 4 runs (111 atoms): 848 to 3,262 s each on one H100.", "searches for saddles and their ends with a learned potential, and not DFT, 4 runs (111 atoms): 593 to 652 s each on one shared H100.", "saddles from proposed paths, in r²SCAN at the searches' cutoff, in our DFT code, 2 runs (111 atoms): 173 to 415 s each on one H100.", "single points in r²SCAN, with the search for lower states, in our DFT code, 8 runs (110 to 111 atoms): 45 to 1,221 s each on 8 vCPUs (AMD EPYC 9755, Intel Xeon Platinum 8259CL).", "single points in r²SCAN, then r²SCAN+rVV10, then PBEsol, with the search for lower states, in our DFT code, 6 runs (111 atoms): 168 to 215 s each on 8 vCPUs (AMD EPYC 9755).", "single points in HSE06, then DD-PBE0, with the search for lower states, in our DFT code, 6 runs (111 atoms): 27 to 39 s each on one H100.", "relaxations of the film with the guest taken out, in r²SCAN at the searches' cutoff, in our DFT code, 2 runs (110 atoms): 193 to 236 s each on 4 vCPUs (AMD EPYC 9755)."]}